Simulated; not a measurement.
{"formula": "ScIr2", "space_group": "Fd-3m", "property": "orbital make-up of the electronic states", "method": {"name": "r²SCAN, with Löwdin's projections of the states", "program": "our DFT code", "known_error": "In our tests on 61 crystals, our DFT code and VASP agreed within 0.05 eV on a centre and 1 point on a share nine times in ten, but another choice of orbitals often changes a share by 10 to 60% of itself, and typically moves a centre by 0.1 eV, or by 0.3 for an early metal's d and 0.7 for a metal's p."}, "notes": ["Our DFT code projects the states on free atoms' orbitals, made orthogonal by Löwdin's method, and our own script averages over energy, so counts and shares are approximate.", "A shell's centre is the mean energy of the middle 80% of its filled states, over all its element's atoms, and its marks are the means around their 10% and 90% points. Its count includes its share of the bonds, so a formally empty shell has one too.", "Energies are from the Fermi level, and states are counted down to −12 eV, or −17 for Sc 3d. A shell may have gaps between its marks, so its centre is a mean and needn't be a level. Weight in a distant band can pull a mark far out, and the centre too.", "Densities of states are of both spins, and are converged to about 5%, except beside narrow peaks and in dips. Those at the Fermi level are averaged over about 0.1 eV, so beside a steep edge they take in its tail.", "The rest of the states lies in shells that aren't named, such as most elements' outer s, or in no orbital, as between the atoms. Most metals' empty p shells aren't projected on, so their neighbours' counts and shares take in part of that weight.", "The d shell of Sc is wide enough to take in part of the neighbours' states, so its weight in the filled states and at the Fermi level can be too high.", "These states are calculated without spin–orbit coupling, which would split Ir 5d.", "The remaining notes are on the crystal's structure and ground state.", "A real form can lie above another if it is made at high pressure or temperature. DFT can also misrank two forms, as r²SCAN puts rutile above anatase, and hcp Co above bcc."], "caution": "The crystal's structure or ground state is in some doubt; see the notes after the results.", "structure": {"origin_choice": 2, "cell": {"a": 7.359}, "sites": [["Sc", "8a", 0.125, 0.125, 0.125], ["Ir", "16d", 0.5, 0.5, 0.5]], "relaxed_in": "r²SCAN", "starting_structure": "a measured one from the Crystallography Open Database"}, "values": {"filled_shells": {"Sc 3d": {"electrons_per_atom": 1.8, "centre_eV": -2.61, "lower_mark_eV": -5.4, "upper_mark_eV": -0.5}, "Ir 5d": {"electrons_per_atom": 8.0, "centre_eV": -3.34, "lower_mark_eV": -5.8, "upper_mark_eV": -0.7}}, "states_at_the_fermi_level_per_eV_per_atom": 0.61, "mean_states_per_eV_per_atom_in_ranges_from_the_fermi_level": {"−1.5 to 0 eV": 0.99, "−0.3 to 0 eV": 1.08, "0 to 0.3 eV": 0.39, "0 to 1.5 eV": 0.75}, "shares_at_the_fermi_level_percent": {"Ir 5d": 65, "Sc 3d": 26, "the rest": 9}, "states_at_the_fermi_level_per_eV_per_atom_of_its_element": {"Sc 3d": 0.48, "Ir 5d": 0.59}}, "ground_state": {"method": "r²SCAN", "program": "our DFT code", "energy_above_hull_meV_per_atom": 37, "magnetic_order": "none"}, "notes_on_the_results": {"notes": ["Within 1.5 eV of the Fermi level the density of states, per eV and atom and averaged over about 0.1 eV, is highest (1.30) at −1.00 eV. Within 1.5 eV of the Fermi level it is lowest (0.36) at +0.15 eV.", "The remaining notes are on the crystal's structure and ground state.", "The crystal lies 37 meV per atom above another structure of this formula, one from OQMD in space group P6_3/mmc."]}, "run_times": {"this_property": ["Our DFT code, r²SCAN single point with density of states (6 atoms, 9×9×9 k-mesh, 16×16×16 k-mesh for the density of states): 11 s on 4 vCPUs (AMD EPYC)."]}}